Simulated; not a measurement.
{"formula": "GeO", "space_group": "Pca2_1", "property": "point defect", "of": {"defect": "Ge vacancy"}, "method": {"name": "HSE06 supercell at one k-point, with the atoms held where r²SCAN+rVV10 left them after a search in PBEsol, and corrected for its size", "program": "VASP 6.6.1, with our DFT code for the band gap and the permittivities, and pydefect 0.10.1 for the correction"}, "notes": ["Charges from +2 to −2 were calculated, in a supercell of 64 atoms whose images lie 10.5 Å apart. There, at one mean-value k-point, away from Γ, VASP relaxed 24 defect structures with PBEsol, and then, with r²SCAN+rVV10, the best at each charge that the defect held. A relaxation stops, often at its first step in the second functional, once it is predicted to gain under 4 meV more in the first or 8 meV in the second, and that gain is counted. One that runs out of steps may have up to 50 meV left. The size correction (after Kumagai and Oba) uses a static permittivity of 8.1 to 11.7 by axis.", "At a charge of 0 or above, the vacancy's holes can bond the anions around it in many ways. So further starting structures brought those anions together, or moved one towards the empty site. The most promising new structures, if any, were also relaxed in r²SCAN+rVV10, and count where it finds them clearly lower. A still lower one isn't ruled out.", "Only the nearest neighbours are listed, so longer bonds may be left out.", "The remaining notes are on the crystal's structure and ground state.", "The gap in r²SCAN+rVV10 is typically 20 to 30% too narrow, by our tests."], "caution": "Some of these results are doubtful; see the notes after them.", "structure": {"cell": {"a": 5.054, "b": 5.268, "c": 4.739}, "sites": [["Ge", "4a", 0.0372, 0.22, 0], ["O", "4a", 0.1232, 0.0951, 0.369]], "relaxed_in": "r²SCAN+rVV10", "starting_structure": "a guess, made by putting other elements into another crystal's structure, and relaxing or resizing it with learned potentials"}, "values": {"host_band_gap_eV": 2.71, "stable_charges": null, "transition_levels": [{"charges": "0/-2", "above_valence_band_eV": null, "below_conduction_band_eV": null}]}, "ground_state": {"method": "r²SCAN+rVV10", "program": "our DFT code", "energy_above_hull_meV_per_atom": 170, "magnetic_order": "none"}, "notes_on_the_results": {"notes": ["VASP then ran HSE06 on four of the defect's structures and on the perfect cell, with the atoms held. Those are the states that were stable in r²SCAN or might become so, and the hybrid hasn't tested any other charge. The valence-band top is the perfect cell's highest level, moved by r²SCAN's step from its k-point to the true top, and the gap of 2.7 eV is HSE06's by our DFT code.", "A carrier is widely spread in the hybrid. In so small a cell its exchange with itself and the size correction then make its level too deep, so that isn't settled.", "A charge of +1 isn't counted, since its last carriers are probably the band's own, which only so small a cell holds near the defect.", "As the Fermi level rises through the gap, the defect's charge seems to go from +1 to 0, then −2. (+1/0) isn't settled, and came out 0.01 eV above the valence-band top and 2.71 eV below the conduction-band bottom. (0/−2) isn't settled: at a charge of −1, no state was found that holds its hole, but with a calculated band mass of 1 free-electron masses that would be bound too tightly for a hydrogen-like model. Whatever that state's energy, the charges 0 and −2 cross 0.34 eV above the valence-band top and 2.38 eV below the conduction-band bottom. The charge of 0 may not be stable at all, since the state at a charge of −1 may lie lower.", "Counting from the valence-band top, the study from r²SCAN+rVV10's energies, in the same gap, has (0/−1) not settled; (−1/−2) not settled. Not all of that study's levels are settled.", "At a charge of −2, its 3 nearest O (at first 1.92 to 1.95 Å away) move about 0.2 Å outwards. At a charge of 0, one O atom nearby moves 2.0 Å away from the site, and then has 2 Ge at 1.75 to 1.96 Å. At a charge of +1, with one unpaired electron and 43% of the atoms' spin on two Ge and one O, one O atom nearby moves 2.1 Å away from the site, and then has 2 Ge at 1.76 to 1.93 Å.", "In HSE06 some of the charge is in a band at a charge of −1, so that state is left out.", "At a charge of +1 a carrier has a wide orbital, which in so small a cell gains up to 0.13 eV too much by exchange with itself, so it may be bound that much less.", "These further numbers aren't settled. A state at a charge of −1 isn't counted, since some of the charge is in a band. If it is counted, then by HSE06's own states, at +1, 0, −1 and −2, (0/−1) lies 0.29 eV above the valence-band top, and (−1/−2) lies 0.38 eV above the valence-band top. The energy of so spread a hole depends on the cell. At its one k-point, the perfect crystal's highest filled level lies 0.27 eV below the valence-band top, and the hole gains up to 0.13 eV by exchange with itself.", "HSE06 often makes so wide a gap too narrow, by a few tenths of an eV or, in the widest, by over 2 eV, so levels may lie further from one edge or both than is given, and one just inside the true gap may be missed."], "on_the_method": {"known_error": "This sort of defect wasn't checked systematically, but donors' levels deeper than 0.1 eV were 0.3 eV from measured ones on average, and anion vacancies' 0.5 eV."}}, "run_times": {"this_property": ["Our DFT code, r²SCAN single point, 2 runs (8 atoms): 8 s (96 k-points) and 16 s (300 k-points) on 4 vCPUs (AMD EPYC).", "Our DFT code, r²SCAN single point with band energies, 2 runs (8 atoms, 96 k-points): 10 s (bands at 21 k-points) and 19 s (bands at 114 k-points) on 4 vCPUs (AMD EPYC).", "Our DFT code, HSE06 single point with band energies (8 atoms, 5×5×5 k-mesh, bands at 2 k-points): 34 s on 16 vCPUs (AMD EPYC).", "Our DFT code, r²SCAN single point with band energies (8 atoms, 192 k-points, bands at 4 k-points): 9 s on 4 vCPUs (AMD EPYC).", "Our DFT code, r²SCAN DFPT Γ-point phonons, permittivity and Born charges with their ground state (8 atoms, 108 k-points, further k-points of its own for the field's response): 20 s on 16 vCPUs (AMD EPYC).", "pydefect, finite-size charge corrections, 21 runs: 2 to 3 s each on 4 vCPUs (AMD EPYC), summing to 48 s.", "Its runs, timed or not, include those on the perfect crystal, and the semilocal search for the defect's structures."]}}